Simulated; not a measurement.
{"formula": "Co3Ni5", "space_group": "Cmmm", "property": "magnetic moments under pressure", "method": {"name": "r²SCAN, from cells of slightly less and more volume with the shape and atoms relaxed, at 0 K", "program": "dft", "known_error": "In our tests of r²SCAN on three strongly magnetic metals, the net moment's fall with pressure was within 12% of the measured one in two of them, but three times too small in YFe₂, and in 29 crystals whose d ln m/d ln V was 1 or more, another meta-GGA found no magnetic order in half, and typically differed by a factor of two in the rest."}, "notes": ["The remaining notes are on the crystal's structure and ground state.", "r²SCAN puts the magnetic metals Cr, Fe and Co too low in energy beside many of their compounds, so one that has been made can seem unstable, most of all where that element is among its competing phases.", "r²SCAN can give a metal moments that are too large, or that the real one lacks, and can choose the wrong order."], "values": {"log_moment_slope_with_log_volume": 0.45, "hydrostatic_bulk_modulus_GPa": 219}, "structure": {"cell": {"a": 6.875, "b": 7.142, "c": 3.462}, "sites": [["Co", "2a", 0, 0, 0], ["Co", "4h", 0.246, 0, 0.5], ["Ni", "2b", 0.5, 0, 0], ["Ni", "4e", 0.25, 0.25, 0], ["Ni", "4j", 0, 0.2527, 0.5]], "relaxed_in": "r²SCAN", "starting_structure": "a calculated one from the Alexandria database"}, "ground_state": {"method": "r²SCAN", "program": "dft", "energy_above_hull_meV_per_atom": 17, "magnetic_order": "ferromagnetic"}, "notes_on_the_results": {"notes": ["With 2% less and more volume (steps of 0.02 in ln V), and the shape and atoms relaxed, in the same magnetic order, the pressure changes by +4.59 and −4.16 GPa, which is a bulk modulus of 219 GPa. Each 1% of volume changes a by 0.22%, b by 0.36% and c by 0.42%.", "The integral of the spin density's size, which is 1.39 μB per atom, changes by −0.92% when squeezed and by +0.87% when stretched, so d ln m/d ln V is 0.45. The net moment changes by −0.060 and +0.055 μB per formula unit."]}, "run_times": {"this_property": ["r²SCAN relaxation in a fixed cell, 8 runs (8 atoms, 1,000 k-points, spin-polarised): from 15 s (1 step) to 84 s (3 steps) on 16 vCPUs, summing to 5.1 min."]}}